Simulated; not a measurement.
{"formula": "CdZnTe2", "space_group": "I-42d", "property": "point defect", "of": {"defect": "In on Cd's site"}, "method": {"name": "r²SCAN+rVV10 supercell at one k-point, searched from several starting structures in PBEsol, corrected for its size, and set against HSE06's band edges", "program": "VASP 6.6.1, with our DFT code for the band edges and the permittivity, and pydefect 0.10.1 for the correction", "known_error": "Twenty donors' levels were 0.15 eV from measured ones on average, but the seven deeper than 0.1 eV were 0.4 off and the worst 1.4; formation energies were 0.5 eV off for Schottky and Frenkel pairs, nearly all in halides, and a like calculation of neutral oxygen vacancies was 0.8 eV off."}, "notes": ["Charges from +1 to −1 were calculated, in a supercell of 48 atoms whose images lie 11.8 Å apart. There, at one mean-value k-point, away from Γ, VASP relaxed ten defect structures with PBEsol, and then, with r²SCAN+rVV10, the best at each charge that the defect held. A relaxation stops, often at its first step in the second functional, once it is predicted to gain under 4 meV more in the first or 8 meV in the second, and that gain is counted. One that runs out of steps may have up to 50 meV left. The size correction (after Kumagai and Oba) uses a static permittivity of 10.4 to 10.6 by axis.", "Only the nearest neighbours are listed, so longer bonds may be left out.", "The remaining notes are on the crystal's structure and ground state.", "Only estimates put some other structures of this formula higher, so one may still be lower. They rest partly on a stored DFT result in VASP's r²SCAN+rVV10, shifted by a fit to the scale of our DFT code's r²SCAN+rVV10, and partly on a structure that a learned potential relaxed, and DFT didn't.", "The gap in r²SCAN+rVV10 is typically 20 to 30% too narrow, by our tests.", "With spin–orbit coupling a gap in r²SCAN+rVV10 is usually too narrow, so it needn't be nearer the real one than the gap without."], "caution": "Some of these results are doubtful; see the notes after them.", "values": {"host_band_gap_eV": 1.88, "stable_charges": null, "transition_levels": [{"charges": "+1/0", "above_valence_band_eV": null, "below_conduction_band_eV": null}, {"charges": "0/-1", "above_valence_band_eV": null, "below_conduction_band_eV": null}], "formation_energy_with_fermi_level_at_valence_band_top_eV": {"+1": -0.7, "0": null, "-1": 2.82}, "formation_energy_with_fermi_level_in_mid_gap_eV": null, "growth_for_these_energies": {"favours_the_defect": "most", "chemical_potentials_from_elements_at_0_K_eV": {"In": -0.01, "Cd": -0.16}, "in_equilibrium_with": ["solid ZnTe from the Materials Project", "solid InTe (structure by analogy)"]}, "unpaired_electrons": {"+1": 0, "0": 1, "-1": 0}}, "structure": {"cell": {"a": 6.321, "c": 12.476}, "sites": [["Cd", "4a", 0, 0, 0], ["Zn", "4b", 0, 0, 0.5], ["Te", "8d", 0.2745, 0.25, 0.125]], "relaxed_in": "r²SCAN+rVV10", "starting_structure": "a calculated one from the Materials Project"}, "ground_state": {"method": "r²SCAN+rVV10", "program": "our DFT code", "energy_above_hull_meV_per_atom": 4, "magnetic_order": "none"}, "notes_on_the_results": {"notes": ["Aligned by the mean electrostatic potential, HSE06's valence-band top lies 0.24 eV below r²SCAN+rVV10's, and its conduction-band bottom 0.20 eV above r²SCAN+rVV10's, whose gap is 1.44 eV with the supercell's settings. These values leave out spin–orbit coupling, which narrows the ground state's gap by 0.26 eV. Unless it is said below, a deep level stays put while those edges move, so its depth changes by that edge's shift.", "The charges' crossing (+1/−1) lies 1.76 eV above the valence-band top.", "At a charge of +1, it has 4 Te at 2.80 Å, where Cd had 4 Te at 2.82 Å. At a charge of −1, it has 4 Te at 2.97 to 3.55 Å, 1 Cd at 3.10 Å and 2 Zn at 3.18 Å, where Cd had 4 Te at 2.82 Å (of which 1 Te is now 4.34 Å away), and lies 1.9 Å off the site. At a charge of 0 the defect has the localised electron. 34% of its orbital is on one In, with 48% in all on four Te nearby. The In's 4 bonds to Te, of 2.80 Å, lengthen by 0.15 Å.", "These energies put the crystal 4 meV per atom above its competing phases of other formulas, which is within the functional's error, so it is taken as level with them, which narrows the chemical potentials' range or fixes them.", "The following capture's numbers are only for information, and aren't settled, since the energy of one of its two charges isn't. At a charge of 0 the defect can capture a hole from the valence-band top, which frees 1.65 eV. The atoms then move, by 4.3 amu^½ Å in mass-weighted distance, and give 0.36 eV to phonons, so the emission peaks at 1.29 eV. Of that relaxation, 0.05 eV is the correction for the cell's size, mostly for the ions' polarisation beyond it. The motion and its forces are only those within the cell. By the forces that set off that motion, the phonons' mean energy is 15 meV, and so the Huang–Rhys factor is 24. That makes the band 0.17 eV wide at half its height in the cold, and 0.32 eV at 300 K. The two states' parabolas cross 1.2 eV up, which is the classical barrier to capture without light. Any error in HSE06's gap passes into these energies.", "At a charge of 0 the electron is loosely trapped. In our tests such ones came out up to 1.1 eV deeper than in HSE06, so that charge's energy and levels aren't settled. That charge may be the lowest in mid-gap, so the energy there isn't settled.", "These numbers aren't settled, and are only for information. The charges that came out stable are +1, 0 and −1. With the Fermi level at the valence-band top, the formation energy came out at 0.95 eV at a charge of 0. A localised carrier's energy is from an orbital of the distorted cell without it, and moves with its band edge from r²SCAN to HSE06. Counted from the valence-band top, the runs put the level (+1/0) at 1.65 eV and the level (0/−1) at 1.87 eV. In mid-gap the formation energy came out at 0.24 eV.", "With the Fermi level less than 0.70 eV above the valence-band top its energy is below zero, so it would form until it had pushed the Fermi level back."]}, "run_times": {"this_property": ["Our DFT code, r²SCAN single point, 2 runs (8 atoms): 7 s (36 k-points) and 10 s (147 k-points) on 4 vCPUs (AMD EPYC).", "Our DFT code, r²SCAN single point with band energies, 3 runs (8 atoms): from 8 s (36 k-points, bands at 3 k-points) to 14 s (36 k-points, bands at 39 k-points) on 4 vCPUs, summing to 34 s.", "Our DFT code, HSE06 single point (8 atoms, 75 k-points): 38 s on 16 vCPUs (AMD EPYC).", "Our DFT code, r²SCAN DFPT Γ-point phonons, permittivity and Born charges with their ground state (8 atoms, 5×5×5 k-mesh, 7×7×7 k-mesh for the density and further k-points of its own for the field's response): 1.8 min on 16 vCPUs (AMD EPYC).", "pydefect, finite-size charge corrections, 15 runs: 2 to 3 s each on 4 vCPUs, summing to 32 s.", "Its runs, timed or not, include those on the perfect crystal, and any on an element, but not those behind its hull of competing phases."]}}